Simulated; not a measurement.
{"formula": "BaNb2O6", "space_group": "Pbam", "property": "point defect", "of": {"defect": "interstitial H"}, "method": {"name": "r²SCAN supercell at one k-point, searched from several starting structures in PBEsol, corrected for its size, and set against HSE06's band edges", "program": "VASP 6.6.1, with our DFT code for the band edges and the permittivity, and pydefect 0.10.1 for the correction", "known_error": "Hydrogen's levels were 0.07 eV from measured ones on average in eight semiconductors, though in wide gaps it came out deep where a shallow state is also seen; formation energies were 0.5 eV off for Schottky and Frenkel pairs, nearly all in halides, and a like calculation of neutral oxygen vacancies was 0.8 eV off."}, "notes": ["Charges from +1 to −1 were calculated, in a supercell of 72 atoms whose images lie 9.9 Å apart. There, at one mean-value k-point, away from Γ, VASP relaxed eleven defect structures with PBEsol, and then, with r²SCAN, the best at each charge that the defect held. A relaxation stops, often at its first step in the second functional, once it is predicted to gain under 4 meV more in the first or 8 meV in the second, and that gain is counted. One that runs out of steps may have up to 50 meV left. The size correction (after Kumagai and Oba) uses a static permittivity of 17 to over 200 by axis.", "Only its likeliest places were calculated, so a lower one may have been missed. Only the nearest neighbours are listed, so longer bonds may be left out. In such a compound of Nb, HSE06's gap may be too wide as well as too narrow, and the levels' depths err with it. The edges' error also passes into the formation energies of charged states, and of those with a shallow or localised carrier.", "The remaining notes are on the crystal's structure and ground state.", "A measured crystal that otherwise matches it is reported with a distortion to a lower symmetry, which the calculated one lacks.", "In a wide-gap oxide of Ti, V, Nb, Ta, Mo or W, the gap in r²SCAN is typically 0 to 15% below the measured edge of absorption, by our tests."], "values": {"host_band_gap_eV": 4.08, "stable_charges": [1, -1], "transition_levels": [{"charges": "+1/-1", "above_valence_band_eV": 3.73, "below_conduction_band_eV": 0.35}], "formation_energy_with_fermi_level_at_valence_band_top_eV": {"+1": -2.08, "-1": 5.38}, "formation_energy_with_fermi_level_in_mid_gap_eV": -0.04, "growth_for_these_energies": {"favours_the_defect": "most", "chemical_potentials_from_elements_at_0_K_eV": {"H": -0.71}, "in_equilibrium_with": ["H₂ gas at 1000 K and 1 bar"]}}, "structure": {"cell": {"a": 6.13, "b": 10.47, "c": 3.897}, "sites": [["Ba", "2a", 0, 0, 0], ["Nb", "4h", 0.0447, 0.3483, 0.5], ["O", "4g", 0.0925, 0.3483, 0], ["O", "4h", 0.1136, 0.8048, 0.5], ["O", "4h", 0.1955, 0.5397, 0.5]], "relaxed_in": "r²SCAN", "starting_structure": "a measured one from the Crystallography Open Database"}, "ground_state": {"method": "r²SCAN", "program": "our DFT code", "energy_above_hull_meV_per_atom": 0, "magnetic_order": "none"}, "notes_on_the_results": {"notes": ["Aligned by the mean electrostatic potential, HSE06's valence-band top lies 0.71 eV below r²SCAN's, and its conduction-band bottom 0.34 eV above r²SCAN's, whose gap is 3.04 eV with the supercell's settings. Unless it is said below, a deep level stays put while those edges move, so its depth changes by that edge's shift.", "The level (+1/−1) takes more than one electron at once (negative U), and there the charge 0 lies 0.15 eV higher with its electron self-trapped (and its self-interaction taken out).", "At a charge of +1, it has 1 O at 1.01 Å, and one O atom has moved 0.7 Å towards it. At a charge of −1, it has 2 Nb at 1.92 to 1.95 Å, 4 O at 2.12 to 2.33 Å and 1 Ba at 2.66 Å.", "The following capture's numbers are only for information, and aren't settled, since one of its two states is never stable. At a charge of 0 the defect can capture a hole from the valence-band top, which frees 3.87 eV. The atoms then move, by 1.9 amu^½ Å in mass-weighted distance, and give 0.87 eV to phonons, so the emission peaks at 3.00 eV. Of that relaxation, 0.34 eV is the correction for the cell's size, mostly for the ions' polarisation beyond it. The motion and its forces are only those within the cell. By the forces that set off that motion, the phonons' mean energy is 82 meV, and so the Huang–Rhys factor is 11. That makes the band 0.63 eV wide at half its height in the cold, and 0.66 eV at 300 K. The two states' parabolas cross 2.6 eV up, which is the classical barrier to capture without light. Any error in HSE06's gap passes into these energies. This capture is at the level (+1/0), 3.87 eV above the valence-band top and 0.21 eV below the conduction-band bottom. That isn't among the levels above, since the state at a charge of 0 misses being stable by 0.15 eV where it comes nearest. In that state the electron traps itself. 50% of its orbital is on one Nb, with 11% on another Nb nearby. The first Nb's 6 bonds to O, of 1.90 to 2.17 Å, change by between −0.04 and +0.10 Å.", "With the Fermi level at the valence-band top, the formation energy is 1.79 eV at a charge of 0. By these runs that charge is never stable.", "H₂ is taken as no richer than at 1000 K and 1 bar, and all else is at 0 K. Steam and hydrogen's other gaseous compounds are counted only as solids at 0 K, so in a crystal that hydrogen reduces easily the true formation energy is higher. With the Fermi level less than 2.08 eV above the valence-band top its energy is below zero, so it would form until it had pushed the Fermi level back.", "The remaining notes are on the crystal's structure and ground state.", "The crystal's relaxation began in space group P2_1/c with 18 atoms in the primitive cell, and ended within 0.03 Å of the higher symmetry of space group Pbam."]}, "run_times": {"this_property": ["Our DFT code, r²SCAN single point (18 atoms, 36 k-points): 12 s on 4 vCPUs (AMD EPYC).", "Our DFT code, r²SCAN single point (18 atoms, 150 k-points): 9 s on 16 vCPUs (AMD EPYC).", "Our DFT code, HSE06 single point with band energies (18 atoms, 30 k-points, bands at 3 k-points): 81 s on 16 vCPUs (Intel Xeon).", "Our DFT code, r²SCAN single point with band energies (18 atoms, 84 k-points, bands at 4 k-points): 15 s on 4 vCPUs (AMD EPYC).", "Our DFT code, r²SCAN DFPT Γ-point phonons, permittivity and Born charges with their ground state (18 atoms, 36 k-points, 36-point k-mesh for the density and further k-points of its own for the field's response): 37 s on 16 vCPUs (AMD EPYC).", "Our DFT code, r²SCAN DFPT Γ-point phonons with their ground state (18 atoms, 150 k-points): 2.1 min on 16 vCPUs (Intel Xeon).", "pydefect, finite-size charge corrections, 15 runs: 2 to 4 s each on 4 vCPUs, summing to 40 s.", "Its runs, timed or not, include those on the perfect crystal, and any on an element, but not those behind its hull of competing phases."]}}